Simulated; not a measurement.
{"formula": "LaMg4Pt2", "space_group": "P4_2/mnm", "property": "electric field gradients and quadrupole couplings", "method": {"name": "r²SCAN", "program": "dft", "known_error": "These runs use's own PAW data, which differ from the ground state's."}, "notes": ["The gradients are for atoms at rest. Vzz is the tensor's principal value of largest size. A coupling is the size of eQVzz/h, for the isotope's tabulated quadrupole moment Q (Stone, IAEA, INDC(NDS)-0833, 2021).", "Spin–orbit coupling is left out, which can move the gradients at and beside Pt. In our tests it moved some heavy elements' by next to nothing, and Bi's in Bi₂Se₃ by over half.", "We haven't compared a gradient at Pt with measurement, so the known error doesn't cover it."], "caution": "Some of these results are doubtful; see the notes after them.", "values": {"sites": {"La": {"Vzz_1e21_V_per_m2": 3.84, "asymmetry": 0.19, "isotope": "139La", "quadrupole_coupling_size_MHz": 19.1, "highest_NQR_line_MHz": 4.08}, "Mg": {"Vzz_1e21_V_per_m2": 1.83, "asymmetry": 0.45, "isotope": "25Mg", "quadrupole_coupling_size_MHz": 8.8, "highest_NQR_line_MHz": 2.54}, "Pt": {"Vzz_1e21_V_per_m2": 19.1, "asymmetry": 0.57, "Vzz_axis": "at right angles to c"}}}, "structure": {"cell": {"a": 8.129, "c": 4.43}, "sites": [["La", "2a", 0, 0, 0], ["Mg", "8i", 0.1635, 0.5874, 0], ["Pt", "4f", 0.2698, 0.2698, 0]], "relaxed_in": "r²SCAN", "starting_structure": "a calculated one from the Alexandria database"}, "ground_state": {"method": "r²SCAN", "program": "dft", "energy_above_hull_meV_per_atom": 11, "magnetic_order": "none"}, "notes_on_the_results": {"notes": ["By Löwdin's projections in the DFT code, Pt's d orbitals hold 9.38 electrons, and dxy + dx²−y² − (dxz + dyz)/2 − dz² is +0.06, with z along the axis of Vzz. These counts move charge from anions to cations, so they compare only between sites with like neighbours, and to about 0.03 electron. A positive imbalance makes Vzz more positive, but uneven p orbitals, which aren't counted, often outweigh it.", "The gradient at Pt is what is left of large parts that cancel.", "At La and Mg, a coarser mesh of k-points may change the gradient by up to a quarter, or by 0.04 × 10²¹ V/m² where it is small."]}, "run_times": {"this_property": ["r²SCAN single point with electric field gradients (14 atoms, 648 k-points): 2.4 min on 4 vCPUs (Intel Xeon).", "r²SCAN single point with electric field gradients on a coarser k-mesh as a check (14 atoms, 300 k-points): 34 s on 4 vCPUs (Intel Xeon).", "r²SCAN single point (14 atoms, 300 k-points): 34 s on 4 vCPUs (AMD EPYC).", "Together these used 14 vCPU-minutes."]}}